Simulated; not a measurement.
{"title": "Cl* + H* → HCl(g), at the two atoms of one dimer (Si–Cl and Si–H) on Si(001)-2×1, with one As atom just under the site", "sort": "recombinative desorption", "process": "epitaxy on Si from the vapour, or its doping, pretreatment or contamination", "equation": "Cl* + H* → HCl(g)", "surface": "Si(001)-2×1, with one As atom just under the site: rows of dimers, eight to a cell. It is clean but for the reacting site. The site is the two atoms of one dimer (Si and Si), of which the first bears Cl and the second H. In the equation, * marks a group on the surface.", "series": [{"series": "recombinative desorption, as a guest atom changes (reaction: Cl* + H* → HCl(g); crystal: Si; face: (001)-2×1; cover of the other sites: none; at the two atoms of one dimer (Si–Cl and Si–H))", "what_changes": "a guest atom", "here": "with one As atom just under the site"}, {"series": "recombinative desorption, as the reaction changes (crystal: Si; face: (001)-2×1; cover of the other sites: none; site: the two atoms of one dimer; a guest atom: with one As atom just under the site)", "what_changes": "the reaction", "here": "Cl* + H* → HCl(g), at the two atoms of one dimer (Si–Cl and Si–H)"}, {"series": "recombinative desorption, as the cover of the other sites changes (reaction: Cl* + H* → HCl(g); crystal: Si; face: (001)-2×1; a guest atom: with one As atom just under the site; at the two atoms of one dimer (Si–Cl and Si–H))", "what_changes": "the cover of the other sites", "here": "none"}, {"series": "recombinative desorption, as the site changes (reaction: Cl* + H* → HCl(g); crystal: Si; face: (001)-2×1; cover of the other sites: none; a guest atom: with one As atom just under the site)", "what_changes": "the site", "here": "at the two atoms of one dimer (Si–Cl and Si–H)"}], "method": {"slab": "The slab has 7 atomic layers, and was built at the bulk's r²SCAN+rVV10 lattice constants. Its lowest two layers are held, as is the underside's ending of H. The top's reconstruction and cover were chosen, and weren't tested against others. For this record DFT relaxed all but the 64 held atoms of the slab's 146 (Si₁₁₁AsH₃₃Cl), in a periodic cell of 15.37 by 15.37 Å at 90° (2.36 nm²) that is 25 Å high.", "dft": "Plane-wave PAW DFT in our DFT code, with a cutoff of 510 eV (around which the plane waves fade out), the single k-point (0.25, 0.25), Gaussian smearing of 0.02 eV and a dipole correction. Each gas is one molecule in a box, at the same cutoff. Structures were converged on r²SCAN+rVV10's own forces, to 0.03 eV/Å unless a doubt says otherwise, by our optimiser, in which a learned potential only chooses the next point. Each energy is then a single point with a search for lower electronic states, magnetic ones included. The values in HSE06-D3(BJ), rev-vdW-DF2 and RPBE are such single points on r²SCAN+rVV10's structures, and not those methods' own minima or saddles. RPBE has no dispersion term, so can put a state that dispersion binds, as it does a large adsorbed molecule, far too high.", "search": "Paths were searched with the potential PET-MAD (PET-MAD-S 1.6, learned from r²SCAN without spin), with D3(BJ) added. From 3 choices of reacting atoms it relaxed 98 poses with the bonds half made, tried to climb from 10 of them to saddles, and drove the bonds from 10 other starts, and found 12 paths, repeats included. 2 of the lowest paths were then tried in DFT. The record gives one that runs downhill from the gas if there is one, and otherwise the lowest, preferring those without side reactions. A lower path, or another reaction altogether, may exist.", "zero_point_terms": "They are harmonic, from the vibrations of 8 atoms at and around the reacting bonds, with all the others held. Each is for r²SCAN+rVV10's own states, and needn't suit a method whose value is between others.", "warnings": "The optimiser's points go through the program's interface for dynamics, which can warn of a trajectory's energy whenever the search jumps to an unrelated structure. A real change of electronic state at a given structure shows against its single point, and is then listed as a doubt."}, "known_errors": ["This sort of step missed our check against measurements. Against 6 measured barriers to the desorption of H₂ from Si, Ge and diamond, and of HCl and HBr from Ge, with zero-point terms added and the lowest of our mechanisms for each, r²SCAN+rVV10 was off by 0.33 eV on average (15% of their mean size), and too high in 4. On the same structures the error was 0.34 eV (15%) in HSE06-D3(BJ), 0.43 eV (19%) in rev-vdW-DF2, 0.49 eV (21%) in RPBE. Of 8 differences over 0.3 eV between those cases, r²SCAN+rVV10 had the right sign in 8, and was off by 0.63 eV (39%) on average. Most of the references rest on desorption peaks with an assumed prefactor, and are uncertain by about 15%. The largest misses, on diamond, are each for one mechanism. ", "In 94 random steps of this kind, a second search with two to four times the tries found a path more than 0.1 eV lower, or one with no barrier, in 6, where barriers averaged 1.0 eV. Six slower ones hadn't ended, and neither search can find a mechanism that wasn't among its routes.", "On our structures, mostly of non-metals, VASP's single points repeated 133 of r²SCAN+rVV10's barriers to 0.008 eV on average (1% of their mean size), and 159 reaction energies to 0.012 eV (1%). A finer k-mesh moved such values by under 0.01 eV on average (under 1%), and by 0.17 eV at most.", "Energies are electronic ones, extrapolated to no smearing, with no zero-point, thermal or entropy terms and no spin–orbit coupling. They hold for this slab and coverage, and the slab's size wasn't varied for this case."], "doubts": ["Some of these results are doubtful; see the notes after them."], "reacting_bonds": {"site_and_mechanism": "the two groups join and leave", "bonds_to_form": ["Cl146–H145"], "bonds_to_break": ["Si12–H145"], "pairs_that_the_search_drew_together": ["Si11–H145"], "bonds_free_to_break_or_stay": ["Si11–Cl146"]}, "outcome": "No saddle was found. The atoms were dragged into the product's bonding, and fell out of it when they were let go. So as far as it was followed, the step needs only the rise to the products apart. The rest of the way to the gas wasn't calculated.", "values": [{"quantity": "rise with no saddle", "definition": "The energy of the products apart less that of the surface before the step. r²SCAN+rVV10 found no saddle on the way. The other methods didn't test for one.", "eV": {"r²SCAN+rVV10": 2.98, "HSE06-D3(BJ)": 2.94, "rev-vdW-DF2": 2.65, "RPBE": 2.32}, "agreement": "The slab's 3 methods with dispersion span 0.33 eV, or 11% of r²SCAN+rVV10's value.", "zero_point_term_to_add_eV": {"r²SCAN+rVV10": -0.09}}, {"quantity": "reaction energy", "definition": "The energy of the products apart less that of the surface before the step. It's negative where the step releases energy. The surface after is the lowest of 3 relaxed forms.", "eV": {"r²SCAN+rVV10": 2.98, "HSE06-D3(BJ)": 2.94, "rev-vdW-DF2": 2.65, "RPBE": 2.32}, "agreement": "The slab's 3 methods with dispersion agree on the sign, and span 0.33 eV, or 11% of r²SCAN+rVV10's value. RPBE, without dispersion, has the same sign as r²SCAN+rVV10.", "zero_point_term_to_add_eV": {"r²SCAN+rVV10": -0.09}}], "notes": ["HSE06-D3(BJ)'s values are less sure, since the program warned of the surface before the step and the surface after the step (dispersion reference change, gap may close)."], "states": {"about": "All of these are r²SCAN+rVV10's, unless a key names another method. An atom's number is its place in the cell, and a bonded neighbour is any atom within about 1.3 times the sum of the covalent radii, which at a saddle can be a mere contact. Energies count from the surface before the step, with any arriving gas far away. Stiff vibrations are the harmonic ones above 1300 cm⁻¹, of the atoms around the reacting bonds alone. Bader's charges are left out where their basins were doubtful, and on a slab with covalent bonds between like atoms, where their signs can mislead. Löwdin's are on another scale, and are too positive by the electrons that their orbitals miss, as their mean shows. Atoms' moments are Hirshfeld's. A slab's gap and edges are those of the whole thin slab at its k-points, surface states and underside included, so they aren't the material's own. Those points omit Γ, so they can overstate even the slab's gap, and serve only to compare states. Where a molecule has no bound empty level, its LUMO is a state of its box. The dipole is the whole cell's, and is positive where its positive end is on top.", "in_order": [{"state": "the surface before the step", "is": "a minimum", "energy_eV": 0.0, "lengths_Å": {"Cl146–H145": 3.71, "Si12–H145": 1.49, "Si11–H145": 3.23, "Si11–Cl146": 2.07}, "stiff_vibrations_per_cm": [2176], "bonded_neighbours_Å": {"Si11": "Cl146 2.07, Si27 2.35, Si12 2.41, As23 2.41", "Si12": "H145 1.49, Si28 2.36, Si24 2.36, Si11 2.41", "H145": "Si12 1.49", "Cl146": "Si11 2.07"}, "loewdin_charges_e": {"Si11": 0.44, "Si12": 0.15, "H145": -0.03, "Cl146": -0.21, "mean of all atoms": 0.04}, "moments_muB": {"cell": 1.0, "Si8": 0.54}, "gap_eV": {"r²SCAN+rVV10": 0.35, "HSE06-D3(BJ)": 0.63}, "band_edges_from_the_vacuum_eV": {"r²SCAN+rVV10": {"highest_filled": -5.12, "lowest_empty": -4.77}, "HSE06-D3(BJ)": {"highest_filled": -5.21, "lowest_empty": -4.58}}, "dipole_e_Å": -0.42}, {"state": "the path's start", "is": "a minimum", "energy_eV": 0.0, "lengths_Å": {"Cl146–H145": 3.72, "Si12–H145": 1.49, "Si11–H145": 3.23, "Si11–Cl146": 2.07}}, {"state": "the path's end", "is": "no minimum, but the point to which the atoms were dragged", "energy_eV": 2.84, "lengths_Å": {"Cl146–H145": 1.28, "Si12–H145": 3.4, "Si11–H145": 3.92, "Si11–Cl146": 4.12}}, {"state": "the surface after the step", "is": "a minimum", "bonded_neighbours_Å": {"Si11": "Si12 2.37, Si27 2.41, As23 2.50", "Si12": "Si28 2.31, Si24 2.32, Si11 2.37"}, "loewdin_charges_e": {"Si11": -0.08, "Si12": 0.15, "mean of all atoms": 0.04}, "moments_muB": {"cell": 1.0, "Si12": 0.24, "Si7": 0.12, "Si15": 0.11}, "gap_eV": {"r²SCAN+rVV10": 0.23, "HSE06-D3(BJ)": 0.38}, "band_edges_from_the_vacuum_eV": {"r²SCAN+rVV10": {"highest_filled": -4.98, "lowest_empty": -4.75}, "HSE06-D3(BJ)": {"highest_filled": -4.93, "lowest_empty": -4.55}}, "dipole_e_Å": -0.38}, {"state": "the leaving gas", "is": "a molecule of HCl", "lengths_Å": {"Cl146–H145": 1.28}, "stiff_vibrations_per_cm": [2976], "bonded_neighbours_Å": {"H145": "Cl146 1.28", "Cl146": "H145 1.28"}, "loewdin_charges_e": {"H145": 0.28, "Cl146": -0.19, "mean of all atoms": 0.05}, "homo_lumo_gap_eV": {"r²SCAN+rVV10": 7.77, "HSE06-D3(BJ)": 8.29}}]}, "structures": {"about": "Positions in Å of the reacting groups and the atoms that hold them, with the vacuum along +z. The slab is periodic in its plane, so two bonded atoms may be printed a cell apart. The minima and saddles are r²SCAN+rVV10's.", "the path's start": "Si11 8.38 7.73 14.92; Si12 10.78 7.67 14.98; As23 7.81 5.70 13.74; Si24 11.43 5.74 13.78; Si27 7.79 9.69 13.77; Si28 11.42 9.58 13.75; H145 11.25 7.69 16.39; Cl146 7.56 7.57 16.81", "the surface after the step": "Si11 8.34 7.69 15.30; Si12 10.59 7.72 14.55; As23 7.81 5.82 13.74; Si24 11.43 5.70 13.79; Si27 7.81 9.50 13.80; Si28 11.45 9.73 13.80"}, "notes_on_the_results": {"doubts": ["Another proposed path, which might be lower, came to nothing in DFT. It reacted in another way first."]}, "run_times": ["relaxations with the learned potential PET-MAD and D3(BJ) (146 atoms): 109 s on 8 vCPUs (AMD EPYC).", "r²SCAN+rVV10 relaxation in our DFT code, with the learned potential PET-MAD choosing the steps, 6 runs (144 to 146 atoms): 316 to 1,421 s each on 16 vCPUs (AMD EPYC, Intel Xeon).", "r²SCAN+rVV10 single point in our DFT code, with a search for lower electronic states, 8 runs (144 to 146 atoms): 132 to 514 s each on 16 vCPUs (AMD EPYC).", "search for the step's paths with the learned potential PET-MAD and D3(BJ) (146 atoms): 4,854 s on 16 vCPUs (AMD EPYC).", "r²SCAN+rVV10 search for saddles and their ends in our DFT code, with the learned potential PET-MAD choosing the steps (146 atoms): 6,904 s on 16 vCPUs (AMD EPYC).", "r²SCAN+rVV10 relaxation of a molecule in our DFT code, with the learned potential PET-MAD choosing the steps (2 atoms): 30 s on 8 vCPUs (Intel Xeon).", "r²SCAN+rVV10 single point of a molecule in our DFT code, with a search for lower electronic states (2 atoms): 25 s on 8 vCPUs (AMD EPYC).", "rev-vdW-DF2 single point of a molecule in our DFT code, with a search for lower electronic states (2 atoms): 21 s on 8 vCPUs (AMD EPYC).", "RPBE single point of a molecule in our DFT code, with a search for lower electronic states (2 atoms): 11 s on 8 vCPUs (AMD EPYC).", "HSE06-D3(BJ) single point of a molecule in our DFT code, with a search for lower electronic states (2 atoms): 20 s on 8 vCPUs (AMD EPYC).", "rev-vdW-DF2 single point in our DFT code, with a search for lower electronic states, 2 runs (144 to 146 atoms): 190 to 197 s each on 16 vCPUs (AMD EPYC, Intel Xeon).", "RPBE single point in our DFT code, with a search for lower electronic states, 2 runs (144 to 146 atoms): 126 to 135 s each on 16 vCPUs (AMD EPYC).", "HSE06-D3(BJ) single point in our DFT code, with a search for lower electronic states, 2 runs (144 to 146 atoms): 19 to 25 s each on one H200.", "r²SCAN+rVV10 force constants by finite differences in our DFT code, 2 runs (144 to 146 atoms): 1,407 to 1,543 s each on 16 vCPUs (AMD EPYC, Intel Xeon).", "r²SCAN+rVV10 force constants by finite differences in our DFT code (2 atoms): 43 s on 8 vCPUs (AMD EPYC)."]}